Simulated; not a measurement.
{"formula": "CrW2Te2Se4", "space_group": "Pc", "property": "lattice thermal conductivity", "of": {"temperature_K": 600}, "method": {"name": "the phonons' Boltzmann equation with three-phonon, four-phonon and isotope scattering but none by electrons or spins, and wave-like tunnelling between branches, on forces from r²SCAN+rVV10", "program": "The DFT code, phono3py 4.13 and FourPhonon 1.3, with our own scripts for the force constants", "known_error": "In our test of r²SCAN+rVV10 near 300 K on 14 crystals of layers or chains, and none of molecules, it was typically a factor of 1.4 from the measured value, and mostly too high. None of those was a metal or a magnet, or held hydrogen."}, "notes": ["The conductivity is a mean over directions, for the perfect lattice as it is at 0 K, whether or not that survives to this temperature.", "The force constants were fitted to the forces in 70 randomly displaced supercells, without the long-range forces of Born charges, which need a gap.", "Across weak bonds the value is the least sure: in three layered crystals, other random supercells moved it by 11 to 24%, and the ratio of the best direction to the worst by up to 37%.", "The forces are those of the antiferromagnetic state that was calculated, at 0 K. Heat that the spins carry is left out, and so is their scattering of phonons. That scattering would lower the lattice's part, above all where the spins are disordered.", "The strongest bonds set the cubic forces' share, which says little of a loosely held atom.", "The carriers' medians are weighted by the heat that each mode carries, and that of the free path needn't be the product of the other two. These medians follow whichever modes still carry the heat, so more scattering can raise them.", "The carriers' speed along a direction is only its part that way, and the figures that name no direction are of the mean.", "Branches are counted from the lowest at each wavevector.", "The phonons' mesh has 405 wavevectors, and a listed mode's share of the heat is that of all its equivalent wavevectors together. The modes nearest Γ also stand for the longer waves that the mesh misses, so their shares, and those of the lowest frequencies, depend on the mesh.", "Tunnelling between branches is in the conductivity, and is left out of the shares of the heat and of the medians.", "The grains' walls are taken to scatter every phonon. The values by axis within one grain include tunnelling.", "The crystal is taken as perfectly ordered, and any mixing of its elements on one kind of site, as in a solid solution, would usually lower the conductivity, and greatly if their masses differ widely.", "An element's sites are numbered in the order in which the structure lists them.", "The heat capacity and the diffusivity too are the vibrations' alone.", "The supercells' electrons are smeared by 0.2 eV, which weakens any anomaly that comes from the Fermi surface.", "Wavevectors q are in the reciprocal axes of the conventional cell.", "The values leave out spin–orbit coupling.", "The remaining notes are on the crystal's structure and ground state.", "r²SCAN+rVV10 can give a metal moments that are too large, or that the real one lacks, and can choose the wrong order."], "caution": "Some of these results are doubtful; see the notes after them.", "structure": {"cell": {"a": 20.538, "b": 3.372, "c": 5.809, "beta": 95.51}, "sites": [["Cr", "2a", 0, 0.2426, 0], ["W", "2a", 0.3397, 0.25, 0.4461], ["W", "2a", 0.6586, 0.25, 0.2216], ["Te", "2a", 0.0905, 0.2504, 0.3654], ["Te", "2a", 0.9096, 0.2502, 0.3039], ["Se", "2a", 0.2593, 0.25, 0.0852], ["Se", "2a", 0.4201, 0.25, 0.1397], ["Se", "2a", 0.5782, 0.25, 0.528], ["Se", "2a", 0.739, 0.2499, 0.5825]], "relaxed_in": "r²SCAN+rVV10", "starting_structure": "a calculated one from the Alexandria database"}, "values": {"conductivity_W_per_m_K": 10, "conductivity_by_axis_W_per_m_K": {"a": 0.59, "b": 15, "c": 15}, "principal_conductivities_W_per_m_K": [0.45, 15, 15], "isotopically_pure_conductivity_W_per_m_K": 10, "conductivity_in_100_nm_grains_W_per_m_K": 6.5, "conductivity_by_axis_within_one_100_nm_grain_W_per_m_K": {"a": 0.35, "b": 9.7, "c": 9.7}, "frequency_below_which_heat_is_carried_in_100_nm_grains_cm-1": {"50%": 71, "90%": 111}, "percent_of_heat_by_the_lowest_three_branches_in_100_nm_grains": 20, "lattice_thermal_diffusivity_mm2_per_s": 5.6, "isochoric_heat_capacity_MJ_per_m3_K": 1.83, "heat_carriers": {"median_free_path_nm": 49, "median_speed_km_per_s": 2.4, "median_lifetime_ps": 19, "percent_of_heat_capacity_that_carries_half_the_heat": 3.7}, "heat_carriers_along_the_best_direction": {"median_speed_km_per_s": 2.1, "median_lifetime_ps": 19, "percent_of_heat_capacity_that_carries_half_the_heat": 2.3}, "heat_carriers_along_the_worst_direction": {"median_speed_km_per_s": 1.1, "median_lifetime_ps": 51, "percent_of_heat_capacity_that_carries_half_the_heat": 0.09}, "frequency_below_which_heat_is_carried_cm-1": {"50%": 63, "90%": 104}, "percent_of_heat_by_frequency_cm-1": {"0 to 40": 20, "40 to 60": 22, "60 to 80": 27, "80 to 100": 17, "100 to 120": 8, "120 to 140": 1, "over 140": 4}, "percent_of_heat_by_branch": {"1": 6, "2": 6, "3": 8, "4": 8, "5": 9, "6": 10, "7 to 54": 54}, "modes_that_carry_the_most_heat": [{"branch": 6, "at": "q = (1/3, 1/15, 0)", "equivalent_wavevectors": 4, "frequency_cm-1": 27, "speed_km_per_s": 3.2, "lifetime_ps": 44, "percent_of_heat": 0.9}, {"branch": 7, "at": "q = (1/3, 1/15, 0)", "equivalent_wavevectors": 4, "frequency_cm-1": 31, "speed_km_per_s": 3.6, "lifetime_ps": 46, "percent_of_heat": 0.8}, {"branch": 8, "at": "q = (0, 2/15, 1/9)", "equivalent_wavevectors": 4, "frequency_cm-1": 63, "speed_km_per_s": 3.8, "lifetime_ps": 36, "percent_of_heat": 0.7}, {"branch": 8, "at": "q = (1/3, 2/15, −1/9)", "equivalent_wavevectors": 4, "frequency_cm-1": 63, "speed_km_per_s": 3.8, "lifetime_ps": 36, "percent_of_heat": 0.7}, {"branch": 8, "at": "q = (1/3, 2/15, 1/9)", "equivalent_wavevectors": 4, "frequency_cm-1": 63, "speed_km_per_s": 3.8, "lifetime_ps": 36, "percent_of_heat": 0.7}, {"branch": 8, "at": "q = (1/3, 1/15, 1/9)", "equivalent_wavevectors": 4, "frequency_cm-1": 41, "speed_km_per_s": 4.0, "lifetime_ps": 23, "percent_of_heat": 0.6}, {"branch": 8, "at": "q = (1/3, 2/15, 0)", "equivalent_wavevectors": 4, "frequency_cm-1": 57, "speed_km_per_s": 3.8, "lifetime_ps": 28, "percent_of_heat": 0.6}, {"branch": 8, "at": "q = (1/3, 1/15, 0)", "equivalent_wavevectors": 4, "frequency_cm-1": 34, "speed_km_per_s": 3.1, "lifetime_ps": 46, "percent_of_heat": 0.6}], "heat_capacity_weighted_anharmonic_linewidth_percent_of_frequency": 1.3, "cubic_forces_at_classical_thermal_displacements_percent_of_harmonic": 20, "four_phonon_percent_of_heat_carrying_phonons_scattering": 9, "tunnelling_percent_of_conductivity": 1}, "ground_state": {"method": "r²SCAN+rVV10", "program": "dft", "energy_above_hull_meV_per_atom": 82, "magnetic_order": "antiferromagnetic"}, "notes_on_the_results": {"notes": ["The direction of the lowest principal value lies along the normal to b and c.", "In r²SCAN+rVV10 the crystal has no gap, or one of under 0.1 eV. Heat that electrons carry, which is most of a good metal's, is left out, and so is their scattering of phonons. In our test, InAs, InSb and black phosphorus, whose calculated gaps are under 0.1 eV, came within 13% of their measured conductivities. Cu, TiC and θ-TaN came within 15% of the lattice's part in published calculations that have that scattering, but W was 4 times as high. Al was about 2 to 3.5 times as high as published even without it. TiN, HfN, TaC and NbC, which were checked for their high values, were 4 to 9 times as high as published lattice parts.", "The conductivity would be 14% higher without four-phonon scattering, and 13% lower in the relaxation-time approximation.", "Our own correction for the longest sound waves, which phono3py's mesh samples poorly, gives 3% of the conductivity.", "By the fitted force constants, the lowest optical mode at Γ is 16 cm⁻¹, moving the atoms mostly along c, with 50% of its kinetic energy on Te (25% on Te1 and 25% on Te2), 21% on W (21% on W2), 18% on Se and 10% on Cr; and the lowest mode of the waves that double the cell, at q = (1/2, 0, 0), is 8 cm⁻¹, moving the atoms mostly along c, with 49% of its kinetic energy on W (30% on W1 and 19% on W2) and 42% on Se (13% on Se1 and 13% on Se2). Under 40 cm⁻¹ the fit can be off by tens of cm⁻¹, and can hide a weak instability. A mode can be low because its atoms are heavy, so these shares needn't show which atom is held most loosely.", "In its harmonic spectrum, by frozen waves, a mode at Γ or on the zone's boundary is too soft, beside the calculation's noise, to be sure of its frequency or that it's real.", "The remaining notes are on the crystal's structure and ground state.", "The crystal's structure is within 0.1 Å of space group R3m.", "The crystal's relaxation began in space group P3m1 with 9 atoms in the primitive cell, and didn't keep that symmetry.", "The ground state's bands, in r²SCAN+rVV10, touch or overlap only slightly, and that functional can close a real gap."]}, "run_times": {"this_property": ["Drawing of randomly displaced supercells: 5 s on 4 vCPUs (AMD EPYC).", "r²SCAN+rVV10 single point, 58 runs (spin-polarised): from 3.3 min (108 atoms, 12 k-points) to 11 min (180 atoms, 10 k-points) on 16 vCPUs (AMD EPYC), summing to 6.7 h.", "r²SCAN+rVV10 single point, 16 runs (180 atoms, spin-polarised): from 4.6 min to 19 min (both of those: 12 k-points) on 32 vCPUs, summing to 2.6 h.", "phono3py and FourPhonon, phonon Boltzmann transport with three-phonon scattering and randomly sampled four-phonon processes, after a fit of force constants to given forces (18 atoms, 405 three-phonon q-points): 15 min on 16 vCPUs (AMD EPYC).", "Together these used 196 vCPU-hours."]}}